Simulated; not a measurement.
{"formula": "Na4Y3ScS8", "space_group": "R-3m", "property": "orbital make-up of the electronic states", "method": {"name": "r²SCAN, with Löwdin's projections of the states", "program": "our DFT code", "known_error": "In our tests on 61 crystals, our DFT code and VASP agreed within 0.05 eV on a centre and 1 point on a share nine times in ten, but another choice of orbitals often changes a share by 10 to 60% of itself, and typically moves a centre by 0.1 eV, or by 0.3 for an early metal's d and 0.7 for a metal's p."}, "notes": ["Our DFT code projects the states on free atoms' orbitals, made orthogonal by Löwdin's method, and our own script averages over energy, so counts and shares are approximate.", "A shell's centre is the mean energy of the middle 80% of its filled states, over all its element's atoms, and its marks are the means around their 10% and 90% points. Its count includes its share of the bonds, so a formally empty shell has one too.", "Energies are from the valence-band top, and states are counted down to −17 eV. A shell may have gaps between its marks, so its centre is a mean and needn't be a level. Weight in a distant band can pull a mark far out, and the centre too.", "The shares of the highest filled and the lowest empty state are means over any states that are degenerate with them. Those within 0.3 eV can differ, since a flatter band nearby can outweigh that state.", "The rest of the states lies in shells that aren't named, such as most elements' outer s, or in no orbital, as between the atoms. Most metals' empty p shells aren't projected on, so their neighbours' counts and shares take in part of that weight.", "The d shells of Y and Sc are wide enough to take in part of the neighbours' states, so their weight in the filled states can be too high.", "The remaining notes are on the crystal's structure and ground state.", "The gap in r²SCAN is typically 20 to 30% too narrow, by our tests."], "structure": {"cell": {"a": 7.849, "c": 19.829}, "sites": [["Na", "3a", 0, 0, 0], ["Na", "9e", 0.5, 0, 0], ["Y", "9d", 0.5, 0, 0.5], ["Sc", "3b", 0, 0, 0.5], ["S", "6c", 0, 0, 0.2434], ["S", "18h", 0.1611, 0.8389, 0.5746]], "relaxed_in": "r²SCAN", "starting_structure": "a calculated one from the Alexandria database"}, "values": {"filled_shells": {"Y 4d": {"electrons_per_atom": 1.8, "centre_eV": null, "lower_mark_eV": null, "upper_mark_eV": -1.2}, "Sc 3d": {"electrons_per_atom": 1.5, "centre_eV": null, "lower_mark_eV": null, "upper_mark_eV": -1.1}, "S 3p": {"electrons_per_atom": 4.9, "centre_eV": -1.61, "lower_mark_eV": -2.8, "upper_mark_eV": -0.6}}, "shares_within_0.3_eV_of_the_valence_band_top_percent": {"S 3p": 96, "Y 4d": 1, "the rest": 2}, "shares_within_0.3_eV_of_the_conduction_band_bottom_percent": {"Sc 3d": 41, "Y 4d": 41, "S 3p": 8, "the rest": 10}, "shares_of_the_highest_filled_state_percent": {"S 3p": 99, "the rest": 1}, "shares_of_the_lowest_empty_state_percent": {"Y 4d": 45, "Sc 3d": 38, "S 3p": 8, "the rest": 9}}, "ground_state": {"method": "r²SCAN", "program": "our DFT code", "energy_above_hull_meV_per_atom": 9, "magnetic_order": "none"}, "notes_on_the_results": {"notes": ["Part of Y 4d lies far down, among the s bands, which pull its lower mark down to −11.3 eV, and can pull its centre too, which comes out at −3.01 eV, so neither is given as a value.", "Part of Sc 3d lies far down, among the s bands, which pull its lower mark down to −7.9 eV, and can pull its centre too, which comes out at −2.11 eV, so neither is given as a value."]}, "run_times": {"this_property": ["Our DFT code, r²SCAN single point with density of states (16 atoms, 4×4×4 k-mesh, 9×9×9 k-mesh for the density of states): 10 s on 16 vCPUs (AMD EPYC)."]}}